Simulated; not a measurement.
{"title": "Ni dissolved in NbAl₃", "series": ["Guests in NbAl₃, on the Al site", "Guests in NbAl₃, on the Nb site", "Ni in intermetallic compounds, on a host atom's site"], "method": "Plane-wave PAW DFT in our DFT code, in a neutral periodic cell of the ideal crystal, of fixed size, at 0 K, with no zero-point energy or spin–orbit coupling. The learned potential PET-OMat-S 1.0 proposed starting structures, and gives none of the values. r²SCAN relaxed them with quicker settings: a 2×2×2 k-mesh, a smearing of 0.2 eV, coarser grids, larger cores for a host's late metals, and plane waves that fade out around 390 eV. r²SCAN's energies are single points at those structures, on a 6×6×5 mesh (interpolated from a coarser one) with that cutoff at 510 eV and a search for lower electronic and magnetic states, and are extrapolated from a smearing of 0.1 eV to none. PBEsol, RPBE and optB86b-vdW gave single points on the coarse mesh, with spin only where r²SCAN has moments and with those structures stretched to each one's own lattice, and take r²SCAN's correction for the mesh.", "definitions": "A solution energy is that of putting one guest atom in the crystal, and is positive where that costs energy. The guest comes from face-centred cubic Ni, whose atoms' moments, in μB, are 0.7 in r²SCAN, 0.6 in PBEsol, 0.7 in RPBE and 0.6 in optB86b-vdW. A removed host atom goes to a reservoir at either of two limits. Each is where the host meets that pure element (body-centred cubic Nb; face-centred cubic Al) or, if that comes first, where the other element's vacancies cost nothing. Each method has its own limits, which are named as in r²SCAN. These are outer bounds, which ignore antisites, the host's other compounds and any that the guest would form. A relaxation volume is by how much the defect would swell the crystal at a fixed shape (which the bulk modulus also assumes), from the cell's pressure. The strain energy is roughly what that swelling would take off the solution energy, and hasn't been taken off. A route's highest saddle includes the making of any vacancy, and so is its activation energy in equilibrium, along its easiest direction. Routes and sites that aren't listed aren't compared, and may be lower.", "known_errors": "These solution energies haven't been checked against measurements. In compounds, activation energies were on average 51% off the measured ones, and 9 of 10 were too high. That misses our mark for the values. In tests, a final mesh 1.6 times as dense moved 9 solution energies by 0.03 eV on average (0.9% of their size, and 0.06 eV at most). Cells of twice the size moved 15 solution energies by 0.05 eV on average (1.4% of their size, and 0.19 eV at most). VASP in our DFT code's place moved 9 solution energies by 0.01 eV on average (0.3% of their size, and 0.03 eV at most).", "host": {"name": "NbAl₃", "structure": "TiAl₃ type", "space_group": "I4/mmm (139)", "r²SCAN lattice constants, Å": [3.835, 3.835, 8.579], "r²SCAN bulk modulus, GPa": 136, "supercell": "108 sites, at least 11.5 Å from their images", "formation energy, eV per atom": {"r²SCAN": -0.48, "PBEsol": -0.42, "RPBE": -0.42, "optB86b-vdW": -0.42}, "r²SCAN mean Bader charges, e": {"Nb": -0.59, "Al": 0.19}, "r²SCAN chemical potentials, in eV from the pure elements'": {"Nb-rich": {"Nb": 0.0, "Al": -0.64}, "Al-rich": {"Nb": -1.93, "Al": 0.0}}}, "sites": {"on the Nb site": {"solution energy, eV": {"against pure Nb": {"r²SCAN": 1.65, "PBEsol": 1.34, "RPBE": 1.26, "optB86b-vdW": 1.31}, "Nb-rich": {"r²SCAN": 1.65, "PBEsol": 1.34, "RPBE": 1.26, "optB86b-vdW": 1.31}, "Al-rich": {"r²SCAN": -0.27, "PBEsol": -0.36, "RPBE": -0.42, "optB86b-vdW": -0.37}}, "agreement": "r²SCAN, PBEsol, RPBE and optB86b-vdW put its value against pure Nb from 1.26 to 1.65 eV, a spread of 24% of r²SCAN's value.", "in r²SCAN": {"guest's nearest atoms' distances, Å": {"Al": [2.59, 2.61, 2.62, 2.64, 2.85, 2.85, 2.85, 2.86, 2.88, 2.89, 2.89, 2.89]}, "guest's Bader charge, e": -1.08, "guest's Bader volume, Å³": 18.0, "guest's moment, μB": 0.0, "relaxation volume, Å³": -5.6, "those distances in the perfect crystal, Å": {"Al": [2.71, 2.71, 2.71, 2.71, 2.88, 2.88, 2.88, 2.88, 2.88, 2.88, 2.88, 2.88]}, "guest's distance from the site, Å": 0.03, "largest move of a host atom, Å": 0.1, "strain energy of the fixed cell, eV": 0.01, "atoms around the guest (x y z from it, Å)": "Al -1.83 -1.83 0.00; Al 1.87 -1.82 0.00; Al -1.83 1.88 -0.01; Al 1.87 1.87 -0.01; Al 0.02 -1.90 2.13; Al 0.02 -1.90 -2.13; Al -1.91 0.03 2.12; Al -1.91 0.03 -2.13; Al 1.95 0.03 2.12; Al 0.02 1.95 2.12; Al 1.95 0.03 -2.13; Al 0.02 1.95 -2.13"}}, "on the Al site": {"solution energy, eV": {"against pure Al": {"r²SCAN": 0.61, "PBEsol": 0.37, "RPBE": 0.31, "optB86b-vdW": 0.36}, "Nb-rich": {"r²SCAN": -0.03, "PBEsol": -0.19, "RPBE": -0.25, "optB86b-vdW": -0.2}, "Al-rich": {"r²SCAN": 0.61, "PBEsol": 0.37, "RPBE": 0.31, "optB86b-vdW": 0.36}}, "agreement": "r²SCAN, PBEsol, RPBE and optB86b-vdW put its value against pure Al from 0.31 to 0.61 eV, a spread of 49% of r²SCAN's value.", "in r²SCAN": {"guest's nearest atoms' distances, Å": {"Al": [2.59, 2.59, 2.59, 2.59, 2.72, 2.72, 2.72, 2.73], "Nb": [2.92, 2.92, 2.93, 2.93]}, "guest's Bader charge, e": -1.34, "guest's Bader volume, Å³": 17.5, "guest's moment, μB": 0.0, "relaxation volume, Å³": -3.3, "those distances in the perfect crystal, Å": {"Al": [2.71, 2.71, 2.71, 2.71, 2.88, 2.88, 2.88, 2.88], "Nb": [2.88, 2.88, 2.88, 2.88]}, "guest's distance from the site, Å": 0.0, "largest move of a host atom, Å": 0.16, "strain energy of the fixed cell, eV": 0.0, "atoms around the guest (x y z from it, Å)": "Al 1.83 1.83 0.00; Al -1.83 1.83 0.00; Al 1.83 -1.83 0.00; Al -1.83 -1.83 0.00; Al 1.84 0.00 2.00; Al -1.84 0.00 2.00; Al 0.00 1.84 -2.01; Al 0.00 -1.84 -2.01; Nb 0.00 1.96 2.17; Nb 0.00 -1.96 2.17; Nb 1.96 0.00 -2.18; Nb -1.96 0.00 -2.18", "each Wyckoff site's energy over the lowest, with the quicker settings, eV": [["2b", 0.57], ["4d", 0.0]]}}}, "compared": {"Nb-rich": {"lowest of these sites": {"r²SCAN": "Al site", "PBEsol": "Al site", "RPBE": "Al site", "optB86b-vdW": "Al site"}, "each route's highest saddle over the guest on its lowest site, eV": {"by Al vacancies": {"r²SCAN": 3.74, "PBEsol": 3.74, "RPBE": 3.38, "optB86b-vdW": 3.54}}}, "Al-rich": {"lowest of these sites": {"r²SCAN": "Nb site", "PBEsol": "Nb site", "RPBE": "Nb site", "optB86b-vdW": "Nb site"}, "each route's highest saddle over the guest on its lowest site, eV": {"by Al vacancies": {"r²SCAN": 5.27, "PBEsol": 5.04, "RPBE": 4.67, "optB86b-vdW": 4.83}}}}, "run_times": ["r²SCAN relaxation of the perfect supercell, in our DFT code (108 atoms): 38 s on 16 vCPUs (AMD EPYC).", "r²SCAN single points at the full cutoff, on the fine mesh with a search for lower electronic states, and on the coarse mesh, in our DFT code, 3 runs (108 atoms): 27 to 37 s each on one H100.", "single points in PBEsol, RPBE, optB86b-vdW, in our DFT code, 3 runs (108 atoms): 9 to 13 s each on one H100.", "relaxations of a reference crystal or molecule in each functional, in our DFT code, 8 runs (1 to 4 atoms): 6 to 61 s each on 8 vCPUs (AMD EPYC, AMD EPYC 9755, Intel Xeon).", "a search for single sites' forms with the learned potential PET-OMat-S 1.0, which only proposes structures, 2 runs (108 atoms): 54 to 73 s each on 4 vCPUs (Intel Xeon).", "r²SCAN relaxations of one site, in our DFT code, 2 runs (108 atoms): 151 to 657 s each on 8 vCPUs (AMD EPYC)."]}